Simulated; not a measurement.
{"series": "Trapped holes in amorphous In–Ga–Zn oxides with In:Ga = 3:1", "what_changes": "Zn's share of the cations, and the rate of cooling where the members' names differ in it", "about": "These values are gathered from the members' own records, and the series may have further members that aren't given here. A pair of members is compared in the methods that have both. The methods disagree on it if two put it in opposite orders, each by more than any stated margin, and it's otherwise too close to tell if one is within that margin. Signs are counted likewise. A percentage is null where the mean size is within the margin. Agreement between methods doesn't show that they're right.", "quantities": [{"quantity": "the mean over sites of the level (+2/0) from the conduction edge, in eV", "methods_and_checks": ["Plane-wave PAW DFT in our DFT code, in periodic amorphous cells of about 72 metal atoms that a learned potential quenched and r²SCAN relaxed. r²SCAN found the structures, and the hybrids are single points there. DD-PBE0 has 1/ε∞ of exact exchange, and HISS is a double range-separated hybrid. Each site is an O that was chosen for having the largest share of its cell's highest filled level in r²SCAN. \"HSE06, relaxed\" is no single point, but has each structure converged again in HSE06. At each charge DFT relaxed starting structures about the site. Where a first round of those gave a form of the wanted sort, with an even number of electrons, a learned potential proposed more. The lowest form of that sort was taken, which needn't be the lowest in the cell. Where hops were searched, it then settled, step by step, into any lower minimum that it reaches with its charge kept, either over less than 0.2 eV or, if that minimum is no hop away, by a way no higher than its lowest hop. The film wasn't annealed about it. No atom comes or goes, and charge 0 is the perfect film. At +2 two O are bonded, as a peroxide. The first starts lay within about 3.5 Å of the chosen O, and were followed wherever they relaxed to. At +1 one hole is trapped, within 4.2 Å of the chosen O, and may lie on other atoms. A single hole counts as trapped if two atoms have at least 0.45 of its spin in r²SCAN, by Hirshfeld's moments. r²SCAN tends to spread a hole, and to distort the film too little about it. It may find none where a hybrid would, and the hybrids' single points may bind one too weakly. That, or a missed form, would make the correlation energy U too low. So a hole was also relaxed in HSE06 directly, with the metals pushed back from one O near the defect, and the spin set there. It began from r²SCAN's lowest minimum, or from the form with no hole, and r²SCAN's starts may include its result. In \"HSE06, relaxed\", levels and comparisons between sites take the lower of the two forms, unless that hole went over 4.2 Å away. Where it's over 0.1 eV the lower, those comparisons leave out the other methods' values that involve this charge, as a film's means always do. They leave out those values in every method where HSE06's hole didn't stay at the defect, and r²SCAN's lies over 0.2 eV above one that spread or went elsewhere. A formation energy has the Fermi level at the same method's conduction edge and has Kumagai and Oba's correction for a charge's images. A level (q/q′) is the Fermi level at which those charges' lowest forms tie. Unless they say otherwise, levels are counted from the same method's conduction edge in the perfect cell, with its atoms at rest, so a positive one is in the band. The valence edge is that cell's highest filled level, and a level under it means that the holes would rather be in the band. Two charges' forms may lie at different places, and what is calculated from both then includes the energy of that move. A site that has no such form, as one that traps nothing, has no value. Two sites that lead to one form count once. The methods share their sites, so they can agree on a difference that is only the sites' scatter. At 30 sites of ten such defects in three compositions, r²SCAN's search was repeated with up to twice the starts and other random shakes. Of their 55 forms, 51 kept their energy within 0.05 eV. The other four differed by 0.3 to 0.5 eV (20 to 35% of r²SCAN's mean gap), two each way, so a search can miss a lower form. In cells four times as large, relaxed again in r²SCAN at the lower cutoff and with no new search, 55 formation energies moved by 0.13 eV, and 39 levels by 0.12 (root mean squares; both about 9% of that gap). Those of charged added O, of two holes and of two trapped electrons moved by up to 0.5. One lone hole spread further there. At the same structures, 16 r²SCAN levels differed in VASP by 0.04 eV, and 47 formation energies by 0.08 (root mean squares; 3 and 6% of that gap). From each method's conduction edge, 27 two-electron levels of added O, and of N, F or Cl in an O's place, lay on average 0.60 eV higher in r²SCAN than in the RPA with G₀W₀'s edge, and 0.42 higher in HSE06 (20 and 14% of G₀W₀'s gap). DD-PBE0's and HISS's differed from the RPA's by 2 and 4% of it (root mean squares). No energy or level of this defect in an amorphous film was compared with a measurement, so those and their trends with composition are unchecked. We found no sound measured energy of a peroxide of In, Ga or Zn. In crystals, the enthalpies of making Li₂O₂, SrO₂ and BaO₂ from their metals' oxides and O₂ were compared with measured ones, at 298 K and with r²SCAN's harmonic modes. HSE06's were too high by 0.29 eV for each added O (a root mean square; 49% of their size), which misses our bar of 0.2 eV, DD-PBE0's by 49%, HISS's by 41% and r²SCAN's by 27%. HSE06's changes between metals were off by 17% of the measured changes, within our bar of 50%. In crystalline β-Ga₂O₃ a spin resonance is put down to a hole that traps itself on one O, though that is disputed. r²SCAN's search found none there, which is a miss. HSE06's direct relaxation was added after that, and so doesn't count, but traps one, with its level 0.14 eV (3% of the gap) over the valence edge. HSE06's gap of amorphous InGaZnO₄ is 21% under measured ones, and DD-PBE0's and HISS's are 8 to 9% over."], "members": [{"member": "In:Ga:Zn = 3:1:0, cooled at 10 K/ps", "note": "Over 8 of 8 sites, with a standard error of about 0.04.", "r²SCAN": -1.07, "HSE06": -1.16, "DD-PBE0": -1.49, "HISS": -1.59, "HSE06, relaxed": -1.19}, {"member": "In:Ga:Zn = 3:1:1, cooled at 10 K/ps", "note": "Over 8 of 8 sites, with a standard error of about 0.06.", "r²SCAN": -1.2, "HSE06": -1.36, "DD-PBE0": -1.7, "HISS": -1.83, "HSE06, relaxed": -1.38}, {"member": "In:Ga:Zn = 3:1:2, cooled at 10 K/ps", "note": "Over 6 of 7 sites, with a standard error of about 0.06.", "r²SCAN": -1.12, "HSE06": -1.26, "DD-PBE0": -1.6, "HISS": -1.69, "HSE06, relaxed": -1.29}], "agreement": {"margin": 0.09, "all methods": {"on_each_member's_sign": {"agree": 3, "disagree": 0}, "on_each_pair's_order": {"agree": 1, "disagree": 0, "too_close_to_tell": 2}}, "HSE06 against r²SCAN": {"on_each_member's_sign": {"agree": 3, "disagree": 0}, "on_each_pair's_order": {"agree": 1, "disagree": 0, "too_close_to_tell": 2}, "mean_difference": -0.13, "mean_absolute_difference_as_percent_of_the_mean_size": 11.5, "mean_absolute_difference_in_changes_between_members_as_percent_of_their_mean_size": null}, "DD-PBE0 against r²SCAN": {"on_each_member's_sign": {"agree": 3, "disagree": 0}, "on_each_pair's_order": {"agree": 1, "disagree": 0, "too_close_to_tell": 2}, "mean_difference": -0.467, "mean_absolute_difference_as_percent_of_the_mean_size": 41.3, "mean_absolute_difference_in_changes_between_members_as_percent_of_their_mean_size": null}, "HISS against r²SCAN": {"on_each_member's_sign": {"agree": 3, "disagree": 0}, "on_each_pair's_order": {"agree": 1, "disagree": 0, "too_close_to_tell": 2}, "mean_difference": -0.573, "mean_absolute_difference_as_percent_of_the_mean_size": 50.7, "mean_absolute_difference_in_changes_between_members_as_percent_of_their_mean_size": null}, "HSE06, relaxed against r²SCAN": {"on_each_member's_sign": {"agree": 3, "disagree": 0}, "on_each_pair's_order": {"agree": 1, "disagree": 0, "too_close_to_tell": 2}, "mean_difference": -0.157, "mean_absolute_difference_as_percent_of_the_mean_size": 13.9, "mean_absolute_difference_in_changes_between_members_as_percent_of_their_mean_size": null}}}, {"quantity": "the mean over sites of the level (+2/+1) from the conduction edge, in eV", "methods_and_checks": ["Plane-wave PAW DFT in our DFT code, in periodic amorphous cells of about 72 metal atoms that a learned potential quenched and r²SCAN relaxed. r²SCAN found the structures, and the hybrids are single points there. DD-PBE0 has 1/ε∞ of exact exchange, and HISS is a double range-separated hybrid. Each site is an O that was chosen for having the largest share of its cell's highest filled level in r²SCAN. \"HSE06, relaxed\" is no single point, but has each structure converged again in HSE06. At each charge DFT relaxed starting structures about the site. Where a first round of those gave a form of the wanted sort, with an even number of electrons, a learned potential proposed more. The lowest form of that sort was taken, which needn't be the lowest in the cell. Where hops were searched, it then settled, step by step, into any lower minimum that it reaches with its charge kept, either over less than 0.2 eV or, if that minimum is no hop away, by a way no higher than its lowest hop. The film wasn't annealed about it. No atom comes or goes, and charge 0 is the perfect film. At +2 two O are bonded, as a peroxide. The first starts lay within about 3.5 Å of the chosen O, and were followed wherever they relaxed to. At +1 one hole is trapped, within 4.2 Å of the chosen O, and may lie on other atoms. A single hole counts as trapped if two atoms have at least 0.45 of its spin in r²SCAN, by Hirshfeld's moments. r²SCAN tends to spread a hole, and to distort the film too little about it. It may find none where a hybrid would, and the hybrids' single points may bind one too weakly. That, or a missed form, would make the correlation energy U too low. So a hole was also relaxed in HSE06 directly, with the metals pushed back from one O near the defect, and the spin set there. It began from r²SCAN's lowest minimum, or from the form with no hole, and r²SCAN's starts may include its result. In \"HSE06, relaxed\", levels and comparisons between sites take the lower of the two forms, unless that hole went over 4.2 Å away. Where it's over 0.1 eV the lower, those comparisons leave out the other methods' values that involve this charge, as a film's means always do. They leave out those values in every method where HSE06's hole didn't stay at the defect, and r²SCAN's lies over 0.2 eV above one that spread or went elsewhere. A formation energy has the Fermi level at the same method's conduction edge and has Kumagai and Oba's correction for a charge's images. A level (q/q′) is the Fermi level at which those charges' lowest forms tie. Unless they say otherwise, levels are counted from the same method's conduction edge in the perfect cell, with its atoms at rest, so a positive one is in the band. The valence edge is that cell's highest filled level, and a level under it means that the holes would rather be in the band. Two charges' forms may lie at different places, and what is calculated from both then includes the energy of that move. A site that has no such form, as one that traps nothing, has no value. Two sites that lead to one form count once. The methods share their sites, so they can agree on a difference that is only the sites' scatter. At 30 sites of ten such defects in three compositions, r²SCAN's search was repeated with up to twice the starts and other random shakes. Of their 55 forms, 51 kept their energy within 0.05 eV. The other four differed by 0.3 to 0.5 eV (20 to 35% of r²SCAN's mean gap), two each way, so a search can miss a lower form. In cells four times as large, relaxed again in r²SCAN at the lower cutoff and with no new search, 55 formation energies moved by 0.13 eV, and 39 levels by 0.12 (root mean squares; both about 9% of that gap). Those of charged added O, of two holes and of two trapped electrons moved by up to 0.5. One lone hole spread further there. At the same structures, 16 r²SCAN levels differed in VASP by 0.04 eV, and 47 formation energies by 0.08 (root mean squares; 3 and 6% of that gap). From each method's conduction edge, 27 two-electron levels of added O, and of N, F or Cl in an O's place, lay on average 0.60 eV higher in r²SCAN than in the RPA with G₀W₀'s edge, and 0.42 higher in HSE06 (20 and 14% of G₀W₀'s gap). DD-PBE0's and HISS's differed from the RPA's by 2 and 4% of it (root mean squares). No energy or level of this defect in an amorphous film was compared with a measurement, so those and their trends with composition are unchecked. We found no sound measured energy of a peroxide of In, Ga or Zn. In crystals, the enthalpies of making Li₂O₂, SrO₂ and BaO₂ from their metals' oxides and O₂ were compared with measured ones, at 298 K and with r²SCAN's harmonic modes. HSE06's were too high by 0.29 eV for each added O (a root mean square; 49% of their size), which misses our bar of 0.2 eV, DD-PBE0's by 49%, HISS's by 41% and r²SCAN's by 27%. HSE06's changes between metals were off by 17% of the measured changes, within our bar of 50%. In crystalline β-Ga₂O₃ a spin resonance is put down to a hole that traps itself on one O, though that is disputed. r²SCAN's search found none there, which is a miss. HSE06's direct relaxation was added after that, and so doesn't count, but traps one, with its level 0.14 eV (3% of the gap) over the valence edge. HSE06's gap of amorphous InGaZnO₄ is 21% under measured ones, and DD-PBE0's and HISS's are 8 to 9% over."], "members": [{"member": "In:Ga:Zn = 3:1:0, cooled at 10 K/ps", "note": "Over 8 of 8 sites, with a standard error of about 0.10.", "HSE06, relaxed": -0.75}, {"member": "In:Ga:Zn = 3:1:1, cooled at 10 K/ps", "note": "Over 8 of 8 sites, with a standard error of about 0.08.", "HSE06, relaxed": -1.06}, {"member": "In:Ga:Zn = 3:1:2, cooled at 10 K/ps", "note": "Over 6 of 7 sites, with a standard error of about 0.14.", "HSE06, relaxed": -1.06}]}, {"quantity": "the mean over sites of the level (+1/0) from the conduction edge, in eV", "methods_and_checks": ["Plane-wave PAW DFT in our DFT code, in periodic amorphous cells of about 72 metal atoms that a learned potential quenched and r²SCAN relaxed. r²SCAN found the structures, and the hybrids are single points there. DD-PBE0 has 1/ε∞ of exact exchange, and HISS is a double range-separated hybrid. Each site is an O that was chosen for having the largest share of its cell's highest filled level in r²SCAN. \"HSE06, relaxed\" is no single point, but has each structure converged again in HSE06. At each charge DFT relaxed starting structures about the site. Where a first round of those gave a form of the wanted sort, with an even number of electrons, a learned potential proposed more. The lowest form of that sort was taken, which needn't be the lowest in the cell. Where hops were searched, it then settled, step by step, into any lower minimum that it reaches with its charge kept, either over less than 0.2 eV or, if that minimum is no hop away, by a way no higher than its lowest hop. The film wasn't annealed about it. No atom comes or goes, and charge 0 is the perfect film. At +2 two O are bonded, as a peroxide. The first starts lay within about 3.5 Å of the chosen O, and were followed wherever they relaxed to. At +1 one hole is trapped, within 4.2 Å of the chosen O, and may lie on other atoms. A single hole counts as trapped if two atoms have at least 0.45 of its spin in r²SCAN, by Hirshfeld's moments. r²SCAN tends to spread a hole, and to distort the film too little about it. It may find none where a hybrid would, and the hybrids' single points may bind one too weakly. That, or a missed form, would make the correlation energy U too low. So a hole was also relaxed in HSE06 directly, with the metals pushed back from one O near the defect, and the spin set there. It began from r²SCAN's lowest minimum, or from the form with no hole, and r²SCAN's starts may include its result. In \"HSE06, relaxed\", levels and comparisons between sites take the lower of the two forms, unless that hole went over 4.2 Å away. Where it's over 0.1 eV the lower, those comparisons leave out the other methods' values that involve this charge, as a film's means always do. They leave out those values in every method where HSE06's hole didn't stay at the defect, and r²SCAN's lies over 0.2 eV above one that spread or went elsewhere. A formation energy has the Fermi level at the same method's conduction edge and has Kumagai and Oba's correction for a charge's images. A level (q/q′) is the Fermi level at which those charges' lowest forms tie. Unless they say otherwise, levels are counted from the same method's conduction edge in the perfect cell, with its atoms at rest, so a positive one is in the band. The valence edge is that cell's highest filled level, and a level under it means that the holes would rather be in the band. Two charges' forms may lie at different places, and what is calculated from both then includes the energy of that move. A site that has no such form, as one that traps nothing, has no value. Two sites that lead to one form count once. The methods share their sites, so they can agree on a difference that is only the sites' scatter. At 30 sites of ten such defects in three compositions, r²SCAN's search was repeated with up to twice the starts and other random shakes. Of their 55 forms, 51 kept their energy within 0.05 eV. The other four differed by 0.3 to 0.5 eV (20 to 35% of r²SCAN's mean gap), two each way, so a search can miss a lower form. In cells four times as large, relaxed again in r²SCAN at the lower cutoff and with no new search, 55 formation energies moved by 0.13 eV, and 39 levels by 0.12 (root mean squares; both about 9% of that gap). Those of charged added O, of two holes and of two trapped electrons moved by up to 0.5. One lone hole spread further there. At the same structures, 16 r²SCAN levels differed in VASP by 0.04 eV, and 47 formation energies by 0.08 (root mean squares; 3 and 6% of that gap). From each method's conduction edge, 27 two-electron levels of added O, and of N, F or Cl in an O's place, lay on average 0.60 eV higher in r²SCAN than in the RPA with G₀W₀'s edge, and 0.42 higher in HSE06 (20 and 14% of G₀W₀'s gap). DD-PBE0's and HISS's differed from the RPA's by 2 and 4% of it (root mean squares). No energy or level of this defect in an amorphous film was compared with a measurement, so those and their trends with composition are unchecked. We found no sound measured energy of a peroxide of In, Ga or Zn. In crystals, the enthalpies of making Li₂O₂, SrO₂ and BaO₂ from their metals' oxides and O₂ were compared with measured ones, at 298 K and with r²SCAN's harmonic modes. HSE06's were too high by 0.29 eV for each added O (a root mean square; 49% of their size), which misses our bar of 0.2 eV, DD-PBE0's by 49%, HISS's by 41% and r²SCAN's by 27%. HSE06's changes between metals were off by 17% of the measured changes, within our bar of 50%. In crystalline β-Ga₂O₃ a spin resonance is put down to a hole that traps itself on one O, though that is disputed. r²SCAN's search found none there, which is a miss. HSE06's direct relaxation was added after that, and so doesn't count, but traps one, with its level 0.14 eV (3% of the gap) over the valence edge. HSE06's gap of amorphous InGaZnO₄ is 21% under measured ones, and DD-PBE0's and HISS's are 8 to 9% over."], "members": [{"member": "In:Ga:Zn = 3:1:0, cooled at 10 K/ps", "note": "Over 8 of 8 sites, with a standard error of about 0.06.", "HSE06, relaxed": -1.64}, {"member": "In:Ga:Zn = 3:1:1, cooled at 10 K/ps", "note": "Over 8 of 8 sites, with a standard error of about 0.08.", "HSE06, relaxed": -1.69}, {"member": "In:Ga:Zn = 3:1:2, cooled at 10 K/ps", "note": "Over 7 of 7 sites, with a standard error of about 0.09.", "HSE06, relaxed": -1.61}]}, {"quantity": "the mean over sites of the level (+2/0) over the valence edge, in eV", "methods_and_checks": ["Plane-wave PAW DFT in our DFT code, in periodic amorphous cells of about 72 metal atoms that a learned potential quenched and r²SCAN relaxed. r²SCAN found the structures, and the hybrids are single points there. DD-PBE0 has 1/ε∞ of exact exchange, and HISS is a double range-separated hybrid. Each site is an O that was chosen for having the largest share of its cell's highest filled level in r²SCAN. \"HSE06, relaxed\" is no single point, but has each structure converged again in HSE06. At each charge DFT relaxed starting structures about the site. Where a first round of those gave a form of the wanted sort, with an even number of electrons, a learned potential proposed more. The lowest form of that sort was taken, which needn't be the lowest in the cell. Where hops were searched, it then settled, step by step, into any lower minimum that it reaches with its charge kept, either over less than 0.2 eV or, if that minimum is no hop away, by a way no higher than its lowest hop. The film wasn't annealed about it. No atom comes or goes, and charge 0 is the perfect film. At +2 two O are bonded, as a peroxide. The first starts lay within about 3.5 Å of the chosen O, and were followed wherever they relaxed to. At +1 one hole is trapped, within 4.2 Å of the chosen O, and may lie on other atoms. A single hole counts as trapped if two atoms have at least 0.45 of its spin in r²SCAN, by Hirshfeld's moments. r²SCAN tends to spread a hole, and to distort the film too little about it. It may find none where a hybrid would, and the hybrids' single points may bind one too weakly. That, or a missed form, would make the correlation energy U too low. So a hole was also relaxed in HSE06 directly, with the metals pushed back from one O near the defect, and the spin set there. It began from r²SCAN's lowest minimum, or from the form with no hole, and r²SCAN's starts may include its result. In \"HSE06, relaxed\", levels and comparisons between sites take the lower of the two forms, unless that hole went over 4.2 Å away. Where it's over 0.1 eV the lower, those comparisons leave out the other methods' values that involve this charge, as a film's means always do. They leave out those values in every method where HSE06's hole didn't stay at the defect, and r²SCAN's lies over 0.2 eV above one that spread or went elsewhere. A formation energy has the Fermi level at the same method's conduction edge and has Kumagai and Oba's correction for a charge's images. A level (q/q′) is the Fermi level at which those charges' lowest forms tie. Unless they say otherwise, levels are counted from the same method's conduction edge in the perfect cell, with its atoms at rest, so a positive one is in the band. The valence edge is that cell's highest filled level, and a level under it means that the holes would rather be in the band. Two charges' forms may lie at different places, and what is calculated from both then includes the energy of that move. A site that has no such form, as one that traps nothing, has no value. Two sites that lead to one form count once. The methods share their sites, so they can agree on a difference that is only the sites' scatter. At 30 sites of ten such defects in three compositions, r²SCAN's search was repeated with up to twice the starts and other random shakes. Of their 55 forms, 51 kept their energy within 0.05 eV. The other four differed by 0.3 to 0.5 eV (20 to 35% of r²SCAN's mean gap), two each way, so a search can miss a lower form. In cells four times as large, relaxed again in r²SCAN at the lower cutoff and with no new search, 55 formation energies moved by 0.13 eV, and 39 levels by 0.12 (root mean squares; both about 9% of that gap). Those of charged added O, of two holes and of two trapped electrons moved by up to 0.5. One lone hole spread further there. At the same structures, 16 r²SCAN levels differed in VASP by 0.04 eV, and 47 formation energies by 0.08 (root mean squares; 3 and 6% of that gap). From each method's conduction edge, 27 two-electron levels of added O, and of N, F or Cl in an O's place, lay on average 0.60 eV higher in r²SCAN than in the RPA with G₀W₀'s edge, and 0.42 higher in HSE06 (20 and 14% of G₀W₀'s gap). DD-PBE0's and HISS's differed from the RPA's by 2 and 4% of it (root mean squares). No energy or level of this defect in an amorphous film was compared with a measurement, so those and their trends with composition are unchecked. We found no sound measured energy of a peroxide of In, Ga or Zn. In crystals, the enthalpies of making Li₂O₂, SrO₂ and BaO₂ from their metals' oxides and O₂ were compared with measured ones, at 298 K and with r²SCAN's harmonic modes. HSE06's were too high by 0.29 eV for each added O (a root mean square; 49% of their size), which misses our bar of 0.2 eV, DD-PBE0's by 49%, HISS's by 41% and r²SCAN's by 27%. HSE06's changes between metals were off by 17% of the measured changes, within our bar of 50%. In crystalline β-Ga₂O₃ a spin resonance is put down to a hole that traps itself on one O, though that is disputed. r²SCAN's search found none there, which is a miss. HSE06's direct relaxation was added after that, and so doesn't count, but traps one, with its level 0.14 eV (3% of the gap) over the valence edge. HSE06's gap of amorphous InGaZnO₄ is 21% under measured ones, and DD-PBE0's and HISS's are 8 to 9% over."], "members": [{"member": "In:Ga:Zn = 3:1:0, cooled at 10 K/ps", "note": "Over 8 of 8 sites, with a standard error of about 0.04.", "r²SCAN": 0.23, "HSE06": 1.11, "DD-PBE0": 1.52, "HISS": 1.62, "HSE06, relaxed": 1.13}, {"member": "In:Ga:Zn = 3:1:1, cooled at 10 K/ps", "note": "Over 8 of 8 sites, with a standard error of about 0.04.", "r²SCAN": -0.04, "HSE06": 0.86, "DD-PBE0": 1.3, "HISS": 1.29, "HSE06, relaxed": 0.92}, {"member": "In:Ga:Zn = 3:1:2, cooled at 10 K/ps", "note": "Over 6 of 7 sites, with a standard error of about 0.05.", "r²SCAN": -0.03, "HSE06": 0.91, "DD-PBE0": 1.36, "HISS": 1.38, "HSE06, relaxed": 0.92}], "agreement": {"margin": 0.07, "all methods": {"on_each_member's_sign": {"agree": 1, "disagree": 0, "too_close_to_tell": 2}, "on_each_pair's_order": {"agree": 2, "disagree": 0, "too_close_to_tell": 1}}, "HSE06 against r²SCAN": {"on_each_member's_sign": {"agree": 1, "disagree": 0, "too_close_to_tell": 2}, "on_each_pair's_order": {"agree": 2, "disagree": 0, "too_close_to_tell": 1}, "mean_difference": 0.907, "mean_absolute_difference_as_percent_of_the_mean_size": 906.7, "mean_absolute_difference_in_changes_between_members_as_percent_of_their_mean_size": 22.2}, "DD-PBE0 against r²SCAN": {"on_each_member's_sign": {"agree": 1, "disagree": 0, "too_close_to_tell": 2}, "on_each_pair's_order": {"agree": 2, "disagree": 0, "too_close_to_tell": 1}, "mean_difference": 1.34, "mean_absolute_difference_as_percent_of_the_mean_size": 1340.0, "mean_absolute_difference_in_changes_between_members_as_percent_of_their_mean_size": 37.0}, "HISS against r²SCAN": {"on_each_member's_sign": {"agree": 1, "disagree": 0, "too_close_to_tell": 2}, "on_each_pair's_order": {"agree": 2, "disagree": 0, "too_close_to_tell": 1}, "mean_difference": 1.38, "mean_absolute_difference_as_percent_of_the_mean_size": 1376.7, "mean_absolute_difference_in_changes_between_members_as_percent_of_their_mean_size": 29.6}, "HSE06, relaxed against r²SCAN": {"on_each_member's_sign": {"agree": 1, "disagree": 0, "too_close_to_tell": 2}, "on_each_pair's_order": {"agree": 2, "disagree": 0, "too_close_to_tell": 1}, "mean_difference": 0.937, "mean_absolute_difference_as_percent_of_the_mean_size": 936.7, "mean_absolute_difference_in_changes_between_members_as_percent_of_their_mean_size": 22.2}}}, {"quantity": "the mean over sites of the level (+2/+1) over the valence edge, in eV", "methods_and_checks": ["Plane-wave PAW DFT in our DFT code, in periodic amorphous cells of about 72 metal atoms that a learned potential quenched and r²SCAN relaxed. r²SCAN found the structures, and the hybrids are single points there. DD-PBE0 has 1/ε∞ of exact exchange, and HISS is a double range-separated hybrid. Each site is an O that was chosen for having the largest share of its cell's highest filled level in r²SCAN. \"HSE06, relaxed\" is no single point, but has each structure converged again in HSE06. At each charge DFT relaxed starting structures about the site. Where a first round of those gave a form of the wanted sort, with an even number of electrons, a learned potential proposed more. The lowest form of that sort was taken, which needn't be the lowest in the cell. Where hops were searched, it then settled, step by step, into any lower minimum that it reaches with its charge kept, either over less than 0.2 eV or, if that minimum is no hop away, by a way no higher than its lowest hop. The film wasn't annealed about it. No atom comes or goes, and charge 0 is the perfect film. At +2 two O are bonded, as a peroxide. The first starts lay within about 3.5 Å of the chosen O, and were followed wherever they relaxed to. At +1 one hole is trapped, within 4.2 Å of the chosen O, and may lie on other atoms. A single hole counts as trapped if two atoms have at least 0.45 of its spin in r²SCAN, by Hirshfeld's moments. r²SCAN tends to spread a hole, and to distort the film too little about it. It may find none where a hybrid would, and the hybrids' single points may bind one too weakly. That, or a missed form, would make the correlation energy U too low. So a hole was also relaxed in HSE06 directly, with the metals pushed back from one O near the defect, and the spin set there. It began from r²SCAN's lowest minimum, or from the form with no hole, and r²SCAN's starts may include its result. In \"HSE06, relaxed\", levels and comparisons between sites take the lower of the two forms, unless that hole went over 4.2 Å away. Where it's over 0.1 eV the lower, those comparisons leave out the other methods' values that involve this charge, as a film's means always do. They leave out those values in every method where HSE06's hole didn't stay at the defect, and r²SCAN's lies over 0.2 eV above one that spread or went elsewhere. A formation energy has the Fermi level at the same method's conduction edge and has Kumagai and Oba's correction for a charge's images. A level (q/q′) is the Fermi level at which those charges' lowest forms tie. Unless they say otherwise, levels are counted from the same method's conduction edge in the perfect cell, with its atoms at rest, so a positive one is in the band. The valence edge is that cell's highest filled level, and a level under it means that the holes would rather be in the band. Two charges' forms may lie at different places, and what is calculated from both then includes the energy of that move. A site that has no such form, as one that traps nothing, has no value. Two sites that lead to one form count once. The methods share their sites, so they can agree on a difference that is only the sites' scatter. At 30 sites of ten such defects in three compositions, r²SCAN's search was repeated with up to twice the starts and other random shakes. Of their 55 forms, 51 kept their energy within 0.05 eV. The other four differed by 0.3 to 0.5 eV (20 to 35% of r²SCAN's mean gap), two each way, so a search can miss a lower form. In cells four times as large, relaxed again in r²SCAN at the lower cutoff and with no new search, 55 formation energies moved by 0.13 eV, and 39 levels by 0.12 (root mean squares; both about 9% of that gap). Those of charged added O, of two holes and of two trapped electrons moved by up to 0.5. One lone hole spread further there. At the same structures, 16 r²SCAN levels differed in VASP by 0.04 eV, and 47 formation energies by 0.08 (root mean squares; 3 and 6% of that gap). From each method's conduction edge, 27 two-electron levels of added O, and of N, F or Cl in an O's place, lay on average 0.60 eV higher in r²SCAN than in the RPA with G₀W₀'s edge, and 0.42 higher in HSE06 (20 and 14% of G₀W₀'s gap). DD-PBE0's and HISS's differed from the RPA's by 2 and 4% of it (root mean squares). No energy or level of this defect in an amorphous film was compared with a measurement, so those and their trends with composition are unchecked. We found no sound measured energy of a peroxide of In, Ga or Zn. In crystals, the enthalpies of making Li₂O₂, SrO₂ and BaO₂ from their metals' oxides and O₂ were compared with measured ones, at 298 K and with r²SCAN's harmonic modes. HSE06's were too high by 0.29 eV for each added O (a root mean square; 49% of their size), which misses our bar of 0.2 eV, DD-PBE0's by 49%, HISS's by 41% and r²SCAN's by 27%. HSE06's changes between metals were off by 17% of the measured changes, within our bar of 50%. In crystalline β-Ga₂O₃ a spin resonance is put down to a hole that traps itself on one O, though that is disputed. r²SCAN's search found none there, which is a miss. HSE06's direct relaxation was added after that, and so doesn't count, but traps one, with its level 0.14 eV (3% of the gap) over the valence edge. HSE06's gap of amorphous InGaZnO₄ is 21% under measured ones, and DD-PBE0's and HISS's are 8 to 9% over."], "members": [{"member": "In:Ga:Zn = 3:1:0, cooled at 10 K/ps", "note": "Over 8 of 8 sites, with a standard error of about 0.08.", "HSE06, relaxed": 1.58}, {"member": "In:Ga:Zn = 3:1:1, cooled at 10 K/ps", "note": "Over 8 of 8 sites, with a standard error of about 0.10.", "HSE06, relaxed": 1.23}, {"member": "In:Ga:Zn = 3:1:2, cooled at 10 K/ps", "note": "Over 6 of 7 sites, with a standard error of about 0.13.", "HSE06, relaxed": 1.16}]}, {"quantity": "the mean over sites of the level (+1/0) over the valence edge, in eV", "methods_and_checks": ["Plane-wave PAW DFT in our DFT code, in periodic amorphous cells of about 72 metal atoms that a learned potential quenched and r²SCAN relaxed. r²SCAN found the structures, and the hybrids are single points there. DD-PBE0 has 1/ε∞ of exact exchange, and HISS is a double range-separated hybrid. Each site is an O that was chosen for having the largest share of its cell's highest filled level in r²SCAN. \"HSE06, relaxed\" is no single point, but has each structure converged again in HSE06. At each charge DFT relaxed starting structures about the site. Where a first round of those gave a form of the wanted sort, with an even number of electrons, a learned potential proposed more. The lowest form of that sort was taken, which needn't be the lowest in the cell. Where hops were searched, it then settled, step by step, into any lower minimum that it reaches with its charge kept, either over less than 0.2 eV or, if that minimum is no hop away, by a way no higher than its lowest hop. The film wasn't annealed about it. No atom comes or goes, and charge 0 is the perfect film. At +2 two O are bonded, as a peroxide. The first starts lay within about 3.5 Å of the chosen O, and were followed wherever they relaxed to. At +1 one hole is trapped, within 4.2 Å of the chosen O, and may lie on other atoms. A single hole counts as trapped if two atoms have at least 0.45 of its spin in r²SCAN, by Hirshfeld's moments. r²SCAN tends to spread a hole, and to distort the film too little about it. It may find none where a hybrid would, and the hybrids' single points may bind one too weakly. That, or a missed form, would make the correlation energy U too low. So a hole was also relaxed in HSE06 directly, with the metals pushed back from one O near the defect, and the spin set there. It began from r²SCAN's lowest minimum, or from the form with no hole, and r²SCAN's starts may include its result. In \"HSE06, relaxed\", levels and comparisons between sites take the lower of the two forms, unless that hole went over 4.2 Å away. Where it's over 0.1 eV the lower, those comparisons leave out the other methods' values that involve this charge, as a film's means always do. They leave out those values in every method where HSE06's hole didn't stay at the defect, and r²SCAN's lies over 0.2 eV above one that spread or went elsewhere. A formation energy has the Fermi level at the same method's conduction edge and has Kumagai and Oba's correction for a charge's images. A level (q/q′) is the Fermi level at which those charges' lowest forms tie. Unless they say otherwise, levels are counted from the same method's conduction edge in the perfect cell, with its atoms at rest, so a positive one is in the band. The valence edge is that cell's highest filled level, and a level under it means that the holes would rather be in the band. Two charges' forms may lie at different places, and what is calculated from both then includes the energy of that move. A site that has no such form, as one that traps nothing, has no value. Two sites that lead to one form count once. The methods share their sites, so they can agree on a difference that is only the sites' scatter. At 30 sites of ten such defects in three compositions, r²SCAN's search was repeated with up to twice the starts and other random shakes. Of their 55 forms, 51 kept their energy within 0.05 eV. The other four differed by 0.3 to 0.5 eV (20 to 35% of r²SCAN's mean gap), two each way, so a search can miss a lower form. In cells four times as large, relaxed again in r²SCAN at the lower cutoff and with no new search, 55 formation energies moved by 0.13 eV, and 39 levels by 0.12 (root mean squares; both about 9% of that gap). Those of charged added O, of two holes and of two trapped electrons moved by up to 0.5. One lone hole spread further there. At the same structures, 16 r²SCAN levels differed in VASP by 0.04 eV, and 47 formation energies by 0.08 (root mean squares; 3 and 6% of that gap). From each method's conduction edge, 27 two-electron levels of added O, and of N, F or Cl in an O's place, lay on average 0.60 eV higher in r²SCAN than in the RPA with G₀W₀'s edge, and 0.42 higher in HSE06 (20 and 14% of G₀W₀'s gap). DD-PBE0's and HISS's differed from the RPA's by 2 and 4% of it (root mean squares). No energy or level of this defect in an amorphous film was compared with a measurement, so those and their trends with composition are unchecked. We found no sound measured energy of a peroxide of In, Ga or Zn. In crystals, the enthalpies of making Li₂O₂, SrO₂ and BaO₂ from their metals' oxides and O₂ were compared with measured ones, at 298 K and with r²SCAN's harmonic modes. HSE06's were too high by 0.29 eV for each added O (a root mean square; 49% of their size), which misses our bar of 0.2 eV, DD-PBE0's by 49%, HISS's by 41% and r²SCAN's by 27%. HSE06's changes between metals were off by 17% of the measured changes, within our bar of 50%. In crystalline β-Ga₂O₃ a spin resonance is put down to a hole that traps itself on one O, though that is disputed. r²SCAN's search found none there, which is a miss. HSE06's direct relaxation was added after that, and so doesn't count, but traps one, with its level 0.14 eV (3% of the gap) over the valence edge. HSE06's gap of amorphous InGaZnO₄ is 21% under measured ones, and DD-PBE0's and HISS's are 8 to 9% over."], "members": [{"member": "In:Ga:Zn = 3:1:0, cooled at 10 K/ps", "note": "Over 8 of 8 sites, with a standard error of about 0.07.", "HSE06, relaxed": 0.69}, {"member": "In:Ga:Zn = 3:1:1, cooled at 10 K/ps", "note": "Over 8 of 8 sites, with a standard error of about 0.05.", "HSE06, relaxed": 0.6}, {"member": "In:Ga:Zn = 3:1:2, cooled at 10 K/ps", "note": "Over 7 of 7 sites, with a standard error of about 0.07.", "HSE06, relaxed": 0.63}]}, {"quantity": "the mean over sites of the correlation energy U, which is the second electron's level less the first's, in eV", "methods_and_checks": ["Plane-wave PAW DFT in our DFT code, in periodic amorphous cells of about 72 metal atoms that a learned potential quenched and r²SCAN relaxed. r²SCAN found the structures, and the hybrids are single points there. DD-PBE0 has 1/ε∞ of exact exchange, and HISS is a double range-separated hybrid. Each site is an O that was chosen for having the largest share of its cell's highest filled level in r²SCAN. \"HSE06, relaxed\" is no single point, but has each structure converged again in HSE06. At each charge DFT relaxed starting structures about the site. Where a first round of those gave a form of the wanted sort, with an even number of electrons, a learned potential proposed more. The lowest form of that sort was taken, which needn't be the lowest in the cell. Where hops were searched, it then settled, step by step, into any lower minimum that it reaches with its charge kept, either over less than 0.2 eV or, if that minimum is no hop away, by a way no higher than its lowest hop. The film wasn't annealed about it. No atom comes or goes, and charge 0 is the perfect film. At +2 two O are bonded, as a peroxide. The first starts lay within about 3.5 Å of the chosen O, and were followed wherever they relaxed to. At +1 one hole is trapped, within 4.2 Å of the chosen O, and may lie on other atoms. A single hole counts as trapped if two atoms have at least 0.45 of its spin in r²SCAN, by Hirshfeld's moments. r²SCAN tends to spread a hole, and to distort the film too little about it. It may find none where a hybrid would, and the hybrids' single points may bind one too weakly. That, or a missed form, would make the correlation energy U too low. So a hole was also relaxed in HSE06 directly, with the metals pushed back from one O near the defect, and the spin set there. It began from r²SCAN's lowest minimum, or from the form with no hole, and r²SCAN's starts may include its result. In \"HSE06, relaxed\", levels and comparisons between sites take the lower of the two forms, unless that hole went over 4.2 Å away. Where it's over 0.1 eV the lower, those comparisons leave out the other methods' values that involve this charge, as a film's means always do. They leave out those values in every method where HSE06's hole didn't stay at the defect, and r²SCAN's lies over 0.2 eV above one that spread or went elsewhere. A formation energy has the Fermi level at the same method's conduction edge and has Kumagai and Oba's correction for a charge's images. A level (q/q′) is the Fermi level at which those charges' lowest forms tie. Unless they say otherwise, levels are counted from the same method's conduction edge in the perfect cell, with its atoms at rest, so a positive one is in the band. The valence edge is that cell's highest filled level, and a level under it means that the holes would rather be in the band. Two charges' forms may lie at different places, and what is calculated from both then includes the energy of that move. A site that has no such form, as one that traps nothing, has no value. Two sites that lead to one form count once. The methods share their sites, so they can agree on a difference that is only the sites' scatter. At 30 sites of ten such defects in three compositions, r²SCAN's search was repeated with up to twice the starts and other random shakes. Of their 55 forms, 51 kept their energy within 0.05 eV. The other four differed by 0.3 to 0.5 eV (20 to 35% of r²SCAN's mean gap), two each way, so a search can miss a lower form. In cells four times as large, relaxed again in r²SCAN at the lower cutoff and with no new search, 55 formation energies moved by 0.13 eV, and 39 levels by 0.12 (root mean squares; both about 9% of that gap). Those of charged added O, of two holes and of two trapped electrons moved by up to 0.5. One lone hole spread further there. At the same structures, 16 r²SCAN levels differed in VASP by 0.04 eV, and 47 formation energies by 0.08 (root mean squares; 3 and 6% of that gap). From each method's conduction edge, 27 two-electron levels of added O, and of N, F or Cl in an O's place, lay on average 0.60 eV higher in r²SCAN than in the RPA with G₀W₀'s edge, and 0.42 higher in HSE06 (20 and 14% of G₀W₀'s gap). DD-PBE0's and HISS's differed from the RPA's by 2 and 4% of it (root mean squares). No energy or level of this defect in an amorphous film was compared with a measurement, so those and their trends with composition are unchecked. We found no sound measured energy of a peroxide of In, Ga or Zn. In crystals, the enthalpies of making Li₂O₂, SrO₂ and BaO₂ from their metals' oxides and O₂ were compared with measured ones, at 298 K and with r²SCAN's harmonic modes. HSE06's were too high by 0.29 eV for each added O (a root mean square; 49% of their size), which misses our bar of 0.2 eV, DD-PBE0's by 49%, HISS's by 41% and r²SCAN's by 27%. HSE06's changes between metals were off by 17% of the measured changes, within our bar of 50%. In crystalline β-Ga₂O₃ a spin resonance is put down to a hole that traps itself on one O, though that is disputed. r²SCAN's search found none there, which is a miss. HSE06's direct relaxation was added after that, and so doesn't count, but traps one, with its level 0.14 eV (3% of the gap) over the valence edge. HSE06's gap of amorphous InGaZnO₄ is 21% under measured ones, and DD-PBE0's and HISS's are 8 to 9% over."], "members": [{"member": "In:Ga:Zn = 3:1:0, cooled at 10 K/ps", "note": "Over 8 of 8 sites, with a standard error of about 0.13.", "HSE06, relaxed": -0.89}, {"member": "In:Ga:Zn = 3:1:1, cooled at 10 K/ps", "note": "Over 8 of 8 sites, with a standard error of about 0.12.", "HSE06, relaxed": -0.63}, {"member": "In:Ga:Zn = 3:1:2, cooled at 10 K/ps", "note": "Over 6 of 7 sites, with a standard error of about 0.17.", "HSE06, relaxed": -0.48}]}, {"quantity": "the mean over sites of the formation energy at charge +2, in eV", "methods_and_checks": ["Plane-wave PAW DFT in our DFT code, in periodic amorphous cells of about 72 metal atoms that a learned potential quenched and r²SCAN relaxed. r²SCAN found the structures, and the hybrids are single points there. DD-PBE0 has 1/ε∞ of exact exchange, and HISS is a double range-separated hybrid. Each site is an O that was chosen for having the largest share of its cell's highest filled level in r²SCAN. \"HSE06, relaxed\" is no single point, but has each structure converged again in HSE06. At each charge DFT relaxed starting structures about the site. Where a first round of those gave a form of the wanted sort, with an even number of electrons, a learned potential proposed more. The lowest form of that sort was taken, which needn't be the lowest in the cell. Where hops were searched, it then settled, step by step, into any lower minimum that it reaches with its charge kept, either over less than 0.2 eV or, if that minimum is no hop away, by a way no higher than its lowest hop. The film wasn't annealed about it. No atom comes or goes, and charge 0 is the perfect film. At +2 two O are bonded, as a peroxide. The first starts lay within about 3.5 Å of the chosen O, and were followed wherever they relaxed to. At +1 one hole is trapped, within 4.2 Å of the chosen O, and may lie on other atoms. A single hole counts as trapped if two atoms have at least 0.45 of its spin in r²SCAN, by Hirshfeld's moments. r²SCAN tends to spread a hole, and to distort the film too little about it. It may find none where a hybrid would, and the hybrids' single points may bind one too weakly. That, or a missed form, would make the correlation energy U too low. So a hole was also relaxed in HSE06 directly, with the metals pushed back from one O near the defect, and the spin set there. It began from r²SCAN's lowest minimum, or from the form with no hole, and r²SCAN's starts may include its result. In \"HSE06, relaxed\", levels and comparisons between sites take the lower of the two forms, unless that hole went over 4.2 Å away. Where it's over 0.1 eV the lower, those comparisons leave out the other methods' values that involve this charge, as a film's means always do. They leave out those values in every method where HSE06's hole didn't stay at the defect, and r²SCAN's lies over 0.2 eV above one that spread or went elsewhere. A formation energy has the Fermi level at the same method's conduction edge and has Kumagai and Oba's correction for a charge's images. A level (q/q′) is the Fermi level at which those charges' lowest forms tie. Unless they say otherwise, levels are counted from the same method's conduction edge in the perfect cell, with its atoms at rest, so a positive one is in the band. The valence edge is that cell's highest filled level, and a level under it means that the holes would rather be in the band. Two charges' forms may lie at different places, and what is calculated from both then includes the energy of that move. A site that has no such form, as one that traps nothing, has no value. Two sites that lead to one form count once. The methods share their sites, so they can agree on a difference that is only the sites' scatter. At 30 sites of ten such defects in three compositions, r²SCAN's search was repeated with up to twice the starts and other random shakes. Of their 55 forms, 51 kept their energy within 0.05 eV. The other four differed by 0.3 to 0.5 eV (20 to 35% of r²SCAN's mean gap), two each way, so a search can miss a lower form. In cells four times as large, relaxed again in r²SCAN at the lower cutoff and with no new search, 55 formation energies moved by 0.13 eV, and 39 levels by 0.12 (root mean squares; both about 9% of that gap). Those of charged added O, of two holes and of two trapped electrons moved by up to 0.5. One lone hole spread further there. At the same structures, 16 r²SCAN levels differed in VASP by 0.04 eV, and 47 formation energies by 0.08 (root mean squares; 3 and 6% of that gap). From each method's conduction edge, 27 two-electron levels of added O, and of N, F or Cl in an O's place, lay on average 0.60 eV higher in r²SCAN than in the RPA with G₀W₀'s edge, and 0.42 higher in HSE06 (20 and 14% of G₀W₀'s gap). DD-PBE0's and HISS's differed from the RPA's by 2 and 4% of it (root mean squares). No energy or level of this defect in an amorphous film was compared with a measurement, so those and their trends with composition are unchecked. We found no sound measured energy of a peroxide of In, Ga or Zn. In crystals, the enthalpies of making Li₂O₂, SrO₂ and BaO₂ from their metals' oxides and O₂ were compared with measured ones, at 298 K and with r²SCAN's harmonic modes. HSE06's were too high by 0.29 eV for each added O (a root mean square; 49% of their size), which misses our bar of 0.2 eV, DD-PBE0's by 49%, HISS's by 41% and r²SCAN's by 27%. HSE06's changes between metals were off by 17% of the measured changes, within our bar of 50%. In crystalline β-Ga₂O₃ a spin resonance is put down to a hole that traps itself on one O, though that is disputed. r²SCAN's search found none there, which is a miss. HSE06's direct relaxation was added after that, and so doesn't count, but traps one, with its level 0.14 eV (3% of the gap) over the valence edge. HSE06's gap of amorphous InGaZnO₄ is 21% under measured ones, and DD-PBE0's and HISS's are 8 to 9% over."], "members": [{"member": "In:Ga:Zn = 3:1:0, cooled at 10 K/ps", "note": "Over 8 of 8 sites, with a standard error of about 0.09.", "r²SCAN": 2.13, "HSE06": 2.32, "DD-PBE0": 2.97, "HISS": 3.19, "HSE06, relaxed": 2.38}, {"member": "In:Ga:Zn = 3:1:1, cooled at 10 K/ps", "note": "Over 8 of 8 sites, with a standard error of about 0.12.", "r²SCAN": 2.4, "HSE06": 2.71, "DD-PBE0": 3.41, "HISS": 3.66, "HSE06, relaxed": 2.76}, {"member": "In:Ga:Zn = 3:1:2, cooled at 10 K/ps", "note": "Over 6 of 7 sites, with a standard error of about 0.12.", "r²SCAN": 2.24, "HSE06": 2.51, "DD-PBE0": 3.2, "HISS": 3.39, "HSE06, relaxed": 2.59}], "agreement": {"margin": 0.18, "all methods": {"on_each_member's_sign": {"agree": 3, "disagree": 0}, "on_each_pair's_order": {"agree": 1, "disagree": 0, "too_close_to_tell": 2}}, "HSE06 against r²SCAN": {"on_each_member's_sign": {"agree": 3, "disagree": 0}, "on_each_pair's_order": {"agree": 1, "disagree": 0, "too_close_to_tell": 2}, "mean_difference": 0.257, "mean_absolute_difference_as_percent_of_the_mean_size": 11.4, "mean_absolute_difference_in_changes_between_members_as_percent_of_their_mean_size": 44.4}, "DD-PBE0 against r²SCAN": {"on_each_member's_sign": {"agree": 3, "disagree": 0}, "on_each_pair's_order": {"agree": 1, "disagree": 0, "too_close_to_tell": 2}, "mean_difference": 0.937, "mean_absolute_difference_as_percent_of_the_mean_size": 41.5, "mean_absolute_difference_in_changes_between_members_as_percent_of_their_mean_size": 63.0}, "HISS against r²SCAN": {"on_each_member's_sign": {"agree": 3, "disagree": 0}, "on_each_pair's_order": {"agree": 1, "disagree": 0, "too_close_to_tell": 2}, "mean_difference": 1.16, "mean_absolute_difference_as_percent_of_the_mean_size": 51.3, "mean_absolute_difference_in_changes_between_members_as_percent_of_their_mean_size": 74.1}, "HSE06, relaxed against r²SCAN": {"on_each_member's_sign": {"agree": 3, "disagree": 0}, "on_each_pair's_order": {"agree": 1, "disagree": 0, "too_close_to_tell": 2}, "mean_difference": 0.32, "mean_absolute_difference_as_percent_of_the_mean_size": 14.2, "mean_absolute_difference_in_changes_between_members_as_percent_of_their_mean_size": 40.7}}}, {"quantity": "the mean over sites of the formation energy at charge +1, in eV", "methods_and_checks": ["Plane-wave PAW DFT in our DFT code, in periodic amorphous cells of about 72 metal atoms that a learned potential quenched and r²SCAN relaxed. r²SCAN found the structures, and the hybrids are single points there. DD-PBE0 has 1/ε∞ of exact exchange, and HISS is a double range-separated hybrid. Each site is an O that was chosen for having the largest share of its cell's highest filled level in r²SCAN. \"HSE06, relaxed\" is no single point, but has each structure converged again in HSE06. At each charge DFT relaxed starting structures about the site. Where a first round of those gave a form of the wanted sort, with an even number of electrons, a learned potential proposed more. The lowest form of that sort was taken, which needn't be the lowest in the cell. Where hops were searched, it then settled, step by step, into any lower minimum that it reaches with its charge kept, either over less than 0.2 eV or, if that minimum is no hop away, by a way no higher than its lowest hop. The film wasn't annealed about it. No atom comes or goes, and charge 0 is the perfect film. At +2 two O are bonded, as a peroxide. The first starts lay within about 3.5 Å of the chosen O, and were followed wherever they relaxed to. At +1 one hole is trapped, within 4.2 Å of the chosen O, and may lie on other atoms. A single hole counts as trapped if two atoms have at least 0.45 of its spin in r²SCAN, by Hirshfeld's moments. r²SCAN tends to spread a hole, and to distort the film too little about it. It may find none where a hybrid would, and the hybrids' single points may bind one too weakly. That, or a missed form, would make the correlation energy U too low. So a hole was also relaxed in HSE06 directly, with the metals pushed back from one O near the defect, and the spin set there. It began from r²SCAN's lowest minimum, or from the form with no hole, and r²SCAN's starts may include its result. In \"HSE06, relaxed\", levels and comparisons between sites take the lower of the two forms, unless that hole went over 4.2 Å away. Where it's over 0.1 eV the lower, those comparisons leave out the other methods' values that involve this charge, as a film's means always do. They leave out those values in every method where HSE06's hole didn't stay at the defect, and r²SCAN's lies over 0.2 eV above one that spread or went elsewhere. A formation energy has the Fermi level at the same method's conduction edge and has Kumagai and Oba's correction for a charge's images. A level (q/q′) is the Fermi level at which those charges' lowest forms tie. Unless they say otherwise, levels are counted from the same method's conduction edge in the perfect cell, with its atoms at rest, so a positive one is in the band. The valence edge is that cell's highest filled level, and a level under it means that the holes would rather be in the band. Two charges' forms may lie at different places, and what is calculated from both then includes the energy of that move. A site that has no such form, as one that traps nothing, has no value. Two sites that lead to one form count once. The methods share their sites, so they can agree on a difference that is only the sites' scatter. At 30 sites of ten such defects in three compositions, r²SCAN's search was repeated with up to twice the starts and other random shakes. Of their 55 forms, 51 kept their energy within 0.05 eV. The other four differed by 0.3 to 0.5 eV (20 to 35% of r²SCAN's mean gap), two each way, so a search can miss a lower form. In cells four times as large, relaxed again in r²SCAN at the lower cutoff and with no new search, 55 formation energies moved by 0.13 eV, and 39 levels by 0.12 (root mean squares; both about 9% of that gap). Those of charged added O, of two holes and of two trapped electrons moved by up to 0.5. One lone hole spread further there. At the same structures, 16 r²SCAN levels differed in VASP by 0.04 eV, and 47 formation energies by 0.08 (root mean squares; 3 and 6% of that gap). From each method's conduction edge, 27 two-electron levels of added O, and of N, F or Cl in an O's place, lay on average 0.60 eV higher in r²SCAN than in the RPA with G₀W₀'s edge, and 0.42 higher in HSE06 (20 and 14% of G₀W₀'s gap). DD-PBE0's and HISS's differed from the RPA's by 2 and 4% of it (root mean squares). No energy or level of this defect in an amorphous film was compared with a measurement, so those and their trends with composition are unchecked. We found no sound measured energy of a peroxide of In, Ga or Zn. In crystals, the enthalpies of making Li₂O₂, SrO₂ and BaO₂ from their metals' oxides and O₂ were compared with measured ones, at 298 K and with r²SCAN's harmonic modes. HSE06's were too high by 0.29 eV for each added O (a root mean square; 49% of their size), which misses our bar of 0.2 eV, DD-PBE0's by 49%, HISS's by 41% and r²SCAN's by 27%. HSE06's changes between metals were off by 17% of the measured changes, within our bar of 50%. In crystalline β-Ga₂O₃ a spin resonance is put down to a hole that traps itself on one O, though that is disputed. r²SCAN's search found none there, which is a miss. HSE06's direct relaxation was added after that, and so doesn't count, but traps one, with its level 0.14 eV (3% of the gap) over the valence edge. HSE06's gap of amorphous InGaZnO₄ is 21% under measured ones, and DD-PBE0's and HISS's are 8 to 9% over."], "members": [{"member": "In:Ga:Zn = 3:1:0, cooled at 10 K/ps", "note": "Over 8 of 8 sites, with a standard error of about 0.06.", "HSE06, relaxed": 1.64}, {"member": "In:Ga:Zn = 3:1:1, cooled at 10 K/ps", "note": "Over 8 of 8 sites, with a standard error of about 0.08.", "HSE06, relaxed": 1.69}, {"member": "In:Ga:Zn = 3:1:2, cooled at 10 K/ps", "note": "Over 7 of 7 sites, with a standard error of about 0.09.", "HSE06, relaxed": 1.61}]}]}